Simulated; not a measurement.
{"formula": "ZnTiO3", "space_group": "R-3", "property": "barrier to an ion's migration", "of": {"ion": "O", "charge": -2, "mechanism": "vacancy", "path": "the easiest that leads in all three directions"}, "method": {"name": "r²SCAN in a supercell, on paths from nudged elastic bands in the learned potential PET-MAD", "program": "The DFT code, with UPET 0.3.1 and ASE 3.30 for the paths", "known_error": "For doubly charged ions in crystals without moments we have compared only four barriers with measurements, which plain r²SCAN missed by 0.1 to 0.3 eV, three of them too low."}, "notes": ["The barrier is the least energy, above the lowest form of one isolated vacancy, at which the hops that were found join into one network in three directions. The energy to make the vacancy, its binding to other defects, and zero-point motion are left out.", "The supercell has 80 atoms and repeats every 10.1 Å, with the crystal's lattice held. The vacancy is made by removing O²⁻, against a uniform background charge, so no polaron goes with it.", "The potential's own values come from structures that the learned potential PET-MAD relaxed and DFT didn't. The potential was trained on r²SCAN, and has no notion of charge.", "Fixed settings of the search for hops, unless a run says otherwise: BFGS relaxes the defect's forms to 0.015 eV/Å or for 150 steps, whichever comes first. A band starts with 5 to 9 images between its ends, and has springs of 1 eV/Å² and the improved tangent. FIRE moves it to 0.3 eV/Å or for 25 steps, and then, with its top image climbing and looser limits for the others, to 0.04 eV/Å or for 80 steps. A band that passes a resting place is split there. A top image that hasn't settled is then moved on its own, by BFGS. A hop is given up if its ends relax to other places, if over 0.12 eV/Å is left on its top image, or if an atom jumps over 2.2 Å between images. In a larger cell BFGS relaxes each form and saddle to 0.01 eV/Å or for 110 steps, with a saddle kept from moving along its band. Any band still running 120 minutes into the search is stopped, and so is any relaxation at 180 minutes.", "Fixed settings of DFT's correction of a hop: it takes up to 10 quasi-Newton steps, which start from the potential's force constants and move no atom over 0.2 Å. They end once the next is predicted to change the energy by under 0.02 eV, or 0.06 after the last that is allowed, and that change is added. A saddle whose first forces reach 0.15 eV/Å (rms) is also tested by a step off it, if any step is left.", "The remaining notes are on the crystal's structure and ground state.", "In a wide-gap oxide of Ti, V, Nb, Ta, Mo or W, the gap in r²SCAN is typically 0 to 15% below the measured edge of absorption, by our tests."], "caution": "Some of these results are doubtful; see the notes after them.", "values": {"barrier_in_all_three_directions_eV": 1.33, "hops_calculated_in_DFT": [{"between": "two O sites", "length_Å": 2.96, "saddle_above_the_lowest_form_eV": 1.33}], "neighbours_of_the_moving_ion": {"at_the_limiting_saddle": "1 Zn at 1.96 Å and 2 Ti at 2.03 to 2.26 Å", "nearest_other_atom_there": "O at 2.52 Å", "nearest_Zn_there_had_they_not_moved": "1.90 Å", "nearest_Zn_when_it_is_on_its_lattice_site": "2 at 2.02 to 2.23 Å"}, "by_the_learned_potential_alone": {"barrier_in_all_three_directions_without_size_correction_eV": 1.4, "energies_along_the_limiting_hop_without_size_correction_eV": [0.0, 0.41, 1.04, 1.4, 1.06, 0.38, 0.02], "limiting_hop_bows_by_Å": 0.4}}, "structure": {"cell": {"a": 5.071, "c": 13.874}, "sites": [["Zn", "6c", 0, 0, 0.1395], ["Ti", "6c", 0, 0, 0.3542], ["O", "18f", 0.0163, 0.3702, 0.9209]], "relaxed_in": "r²SCAN", "starting_structure": "a calculated one from the Materials Project"}, "ground_state": {"method": "r²SCAN", "program": "dft", "energy_above_hull_meV_per_atom": 9, "magnetic_order": "none"}, "notes_on_the_results": {"notes": ["The path also needs 1 other kind of hop, with a lower saddle, which this calculation left to the potential.", "The barrier isn't corrected for the strain between the defect and its periodic copies, which is often worth 0.1 eV. The potential's correction, from a cell of 320 atoms (14.9 Å), wasn't applied, since its energies, on structures that it relaxed and DFT didn't, shift there against each other by up to 0.21 eV, which for an anion's vacancy may come from a change of its charge in the potential, and not from strain. By a sum over point charges, the charge's interaction with its copies makes the barrier too high by about 0.5 eV divided by the static permittivity, which wasn't calculated.", "On the potential's vacancy and saddle, r²SCAN found forces of 0.11 eV/Å (rms). Relaxing them in r²SCAN moved atoms by up to 0.12 Å. That took 1 step for the vacancy and 1 step for the saddle.", "The easiest path, which crosses the crystal in the ab plane, takes 0.75 eV, by a calculation that rests partly on structures which only the potential relaxed.", "In the supercell the potential has 0.93 eV for the saddle that limits its own easiest path, and on the same structures, with no atom moved, a second potential, PET-OMat, has 0.90 eV.", "The search follows a limited number of forms and hops, and can miss a lower path. Of 11 candidate hops, 7 were followed to a saddle.", "The remaining notes are on the crystal's structure and ground state.", "Only estimates put some other structures of this formula higher, so one may still be lower. They rest partly on a stored DFT result in the DFT code's r²SCAN, and partly on structures that a learned potential relaxed, and DFT didn't."]}, "run_times": {"this_property": ["The learned potential PET-MAD, relaxations and nudged elastic bands for a vacancy's hops (79 atoms, at least 7 paths, minima and saddles relaxed again with 319 atoms): 4.0 min on 16 vCPUs (AMD EPYC).", "The learned potential PET-MAD, finite-difference Hessian to precondition DFT's steps, 2 runs (79 atoms): 57 s to 2.1 min each on 4 vCPUs.", "r²SCAN single point, 4 runs (79 atoms, 1 k-point, charged cell): 12 to 20 s each on 4 vCPUs (AMD EPYC), summing to 60 s.", "Together these used 80 vCPU-minutes."]}}